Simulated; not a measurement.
{"property": "formation energy and charge levels of a defect in a 2D semiconductor or insulator", "host": "monolayer SnS₂ (1T)", "formula": "SnS2", "defect": "Sn on a site of S beside a vacancy on a site of S across the layer", "symbol": "Sn_S–v_S(across)", "series": ["Atoms on a site of S, beside a vacancy on a site of S across the layer, in monolayer SnS₂, with what is put in changing", "Monolayers with Sn on the site of an anion beside a vacancy on the site of an anion across the layer, with the host changing"], "method": "Plane-wave PAW DFT in our DFT code, on a free-standing monolayer that repeats only in its plane, with no symmetry and no vibrations. r²SCAN+rVV10 made 70 rough relaxations in a cell of 36 sites at one k-point, from different sites, remade bonds, random moves and net spins, and from the lowest neutral shapes among 120 relaxations in a learned potential. The search had no starts from the learned potential PET-MAD. In 3,051 other cases its starts gave a neutral form over 0.1 eV (4% of a typical gap) below the other first starts' in 1.0%, and such a form of another defect in 2.4%. That test covered only neutral states. r²SCAN+rVV10 relaxed the lowest few at each charge in the main cell of 108 sites at Γ, and HSE06, which has no dispersion here, relaxed the lowest few of those, and each charge's shape at the next. r²SCAN+rVV10 also tried HSE06's lowest. rev-vdW-DF2 relaxed only r²SCAN+rVV10's lowest, or failing that HSE06's. Each of these three functionals has its own lattice, which is held. Forces were brought under 0.025 eV/Å. The charges from −2 to +2 were tried. The screened hybrid is a single point on HSE06's structure. It is r²SCAN with a share of exact exchange that follows the sheet's calculated screening, from 13% at short range to 100% at long range. Spin–orbit coupling is only in the values that name it, which are single points with any moment along the normal. Each listed charge's lowest state in the main cell was tested by our DFT code's search for lower electronic states. A charged cell is corrected to a lone defect by our own form of the dielectric-slab correction (after Komsa and others, Phys. Rev. X 4, 031044), with r²SCAN+rVV10's static polarisabilities and the far atoms' potentials.", "lab_check_and_known_error": "This kind missed its lab check for levels, sites and ionisation energies, and passed it for the type of doping. The levels were measured by tunnelling in Mo and W dichalcogenides on substrates, while these sheets are free, and are themselves uncertain by 0.1 to 0.35 eV. With spin–orbit shifts added, HSE06's one-electron levels missed 21 measured depths by 0.30 eV on average (14% of the gap, against a mark of 10%), mostly by being shallower, and ordered 87% of clearly different pairs rightly. Its charge transition levels missed 12 by 0.29 eV (15%), the screened hybrid's by 0.27 (14%), and both ordered only 55% rightly. HSE06 had the measured type of doping in 24 of 26 cases, and the site, shape or spin in 10 of 14, some of them measured on thicker crystals, and two hosts' ionisation energies missed by 3% on average. Before doubtful measurements were set aside those were 25 of 29, 10 of 15 and, for three hosts, 6%. No formation energy was checked against a measurement. In r²SCAN+rVV10, and mostly in Mo and W dichalcogenides, a cell about twice as large moved formation energies and levels by 0.02 eV on average (under 1% of the mean energy or gap), though a shallow carrier's can move by 0.2. In that functional VASP repeated 49 formation energies to 0.02 eV on average (0.7% of their mean size), and 99 levels to under 0.01 eV (0.3% of the gap). In 59 cases from across this kind, a search with three times the starts found an HSE06 state that was over 0.1 eV lower (4% of a typical gap) at 10 of 195 charges, by up to 0.85 eV, though at none in a Mo or W dichalcogenide.", "definitions": "A defect counts as named while its guests stay near their sites and no other atom leaves its own by most of a bond. Other defects of the same atoms, such as swaps, weren't searched in full. Charge transition levels are thermodynamic, between the lowest shapes and spins found at each charge, and include the weakly screened energy of charging a sheet in vacuum. Of the band gaps, only the screened hybrid's and G₀W₀'s have that energy too, so a level just beyond another method's edge (a negative depth) can be inside a free sheet's gap. The screened hybrid's depths can be a few tenths of an eV too large, as its gap is mostly wider than G₀W₀'s and lacks spin–orbit coupling. A substrate or a dielectric would narrow the gap, and make donors and acceptors shallower. A carrier spreads over the cell if its mean weight on the outer half of the atoms is over 60% of that on all. A charge that is only such a carrier isn't counted, and a method that doesn't hold a charge has no value for its levels. A defect that is positive at mid-gap acts as a donor, and one that is negative as an acceptor, while a neutral one may still be a deep trap. There two charges are given where a level lies within 0.1 eV, and a neutral defect's spread carrier counts as given up. The screening length is 2π times the in-plane polarisability. One-electron levels are Kohn–Sham eigenvalues above that method's valence band, aligned by the far atoms with no charge correction. They're among the ten bands on either side of the last filled one, less those that spread over the cell. Without spin or spin–orbit coupling each holds two electrons. HSE06's solid reservoirs have r²SCAN+rVV10's cells, which are scaled to its own minimum unless they hold layers, chains or molecules. In a limit that is rich in one of the host's elements, the monolayer sets the other's, and no further compound is considered. A method in which the monolayer is unstable against its elements has no such limits. Heights count from the bent sheet, and nearest atoms are in Å from the defect's middle, with z along the normal. Moments are Hirshfeld's. A small v is a vacancy.", "notes": ["Sn_S–v_S(across)(+2) bends or strains the whole cell, so its energy depends on the cell's size.", "The charge +3 wasn't tried, and may be stable too.", "In the screened hybrid the charge -2 is stable over less than 0.15 eV, which is within the method's error."], "host_values": {"lattice_constants_Å": {"HSE06": [3.66], "r²SCAN+rVV10": [3.655], "rev-vdW-DF2": [3.683]}, "bonds_in_HSE06_Å": {"Sn–S": [2.56]}, "band_gap_eV": {"HSE06": 2.52, "screened hybrid": 3.58, "r²SCAN+rVV10": 1.95, "rev-vdW-DF2": 1.48, "r²SCAN+rVV10 with spin–orbit coupling": 1.96, "G₀W₀ from r²SCAN, on HSE06's structure": 3.38}, "valence_band_from_the_vacuum_eV": {"HSE06": -7.44, "screened hybrid": -8.03, "r²SCAN+rVV10": -7.11, "rev-vdW-DF2": -6.95, "r²SCAN+rVV10 with spin–orbit coupling": -7.11}, "static_screening_length_in_r²SCAN+rVV10_Å": 46.2, "carriers_trapped_by_the_perfect_sheet": {"about": "In the same cells and methods, the sheet with no defect was searched for a pair of holes or of electrons that traps itself, from joined atoms and broken bonds, and in HSE06 for a single carrier, from a few distortions. A positive depth means that they are lower trapped than in the band, and a negative one that the state is metastable. No barrier to trapping was calculated, and none of this was checked against a measurement.", "states": [{"carriers": "two holes", "structure_in_HSE06": "Of the host's atoms, these have drawn together: S–S from 3.66 to 2.11 Å. Of the host's atoms, these have drawn apart: S–Sn from 2.56 to 3.73 Å and S–Sn from 2.56 to 3.74 Å. The sheet bends by 0.2 Å across the cell.", "transition": "(+2/0)", "above_the_valence_band_eV": {"HSE06": 0.08, "screened hybrid": 0.51, "r²SCAN+rVV10": -0.37}}]}, "formation_energy_eV_per_formula_unit": {"HSE06": -1.36, "r²SCAN+rVV10": -1.38, "rev-vdW-DF2": -1.11}}, "formation_energy_when_neutral_eV": {"from α-Sn and α-S": {"HSE06": 2.36, "r²SCAN+rVV10": 2.75, "rev-vdW-DF2": 1.64}, "Sn-rich": {"HSE06": 1.0, "r²SCAN+rVV10": 1.37, "rev-vdW-DF2": 0.53}, "S-rich": {"HSE06": 3.72, "r²SCAN+rVV10": 4.13, "rev-vdW-DF2": 2.75}}, "energy_to_part_it_into_its_two_neutral_defects_eV": {"HSE06": 1.45, "r²SCAN+rVV10": 1.47, "rev-vdW-DF2": 1.25}, "charge_with_the_Fermi_level_at_mid_gap": {"HSE06": "0", "screened hybrid": "+1 or 0", "r²SCAN+rVV10": "+1 or 0", "rev-vdW-DF2": "0"}, "charges_stable_within_the_gap": {"HSE06": [2, 1, 0], "screened hybrid": [2, 1, 0, -1, -2]}, "charge_transition_levels": [{"transition": "(+2/+1)", "caution": "Some of these results are doubtful; see the notes after them.", "from_the_vacuum_eV": {"HSE06": -6.5, "screened hybrid": -6.67, "r²SCAN+rVV10": -6.73, "rev-vdW-DF2": -6.79, "r²SCAN+rVV10 with spin–orbit coupling": -6.73}, "above_the_valence_band_eV": {"HSE06": 0.95, "screened hybrid": 1.35, "r²SCAN+rVV10": 0.38, "rev-vdW-DF2": 0.16, "r²SCAN+rVV10 with spin–orbit coupling": 0.38}, "below_the_conduction_band_eV": {"HSE06": 1.58, "screened hybrid": 2.23, "r²SCAN+rVV10": 1.57, "rev-vdW-DF2": 1.32, "r²SCAN+rVV10 with spin–orbit coupling": 1.58}, "notes_on_the_results": {"caution": ["At the charge +1 the same atoms were 0.4 eV lower as another defect, in r²SCAN+rVV10's rough search, though against the neutral state the counted one then gained most of that in the main cell."]}}, {"transition": "(+1/0)", "caution": "Some of these results are doubtful; see the notes after them.", "from_the_vacuum_eV": {"HSE06": -6.29, "screened hybrid": -6.31, "r²SCAN+rVV10": -6.21, "rev-vdW-DF2": -6.38, "r²SCAN+rVV10 with spin–orbit coupling": -6.2}, "above_the_valence_band_eV": {"HSE06": 1.16, "screened hybrid": 1.72, "r²SCAN+rVV10": 0.91, "rev-vdW-DF2": 0.56, "r²SCAN+rVV10 with spin–orbit coupling": 0.91}, "below_the_conduction_band_eV": {"HSE06": 1.37, "screened hybrid": 1.87, "r²SCAN+rVV10": 1.05, "rev-vdW-DF2": 0.92, "r²SCAN+rVV10 with spin–orbit coupling": 1.05}, "notes_on_the_results": {"caution": ["At the charge +1 the same atoms were 0.4 eV lower as another defect, in r²SCAN+rVV10's rough search, though against the neutral state the counted one then gained most of that in the main cell."]}}, {"transition": "(0/-1)", "from_the_vacuum_eV": {"HSE06": -4.74, "screened hybrid": -4.84, "r²SCAN+rVV10": -4.83, "r²SCAN+rVV10 with spin–orbit coupling": -4.83}, "above_the_valence_band_eV": {"HSE06": 2.7, "screened hybrid": 3.19, "r²SCAN+rVV10": 2.28, "r²SCAN+rVV10 with spin–orbit coupling": 2.28}, "below_the_conduction_band_eV": {"HSE06": -0.18, "screened hybrid": 0.4, "r²SCAN+rVV10": -0.33, "r²SCAN+rVV10 with spin–orbit coupling": -0.33}}, {"transition": "(-1/-2)", "from_the_vacuum_eV": {"HSE06": -4.52, "screened hybrid": -4.53, "r²SCAN+rVV10": -4.48, "r²SCAN+rVV10 with spin–orbit coupling": -4.48}, "above_the_valence_band_eV": {"HSE06": 2.92, "screened hybrid": 3.5, "r²SCAN+rVV10": 2.63, "r²SCAN+rVV10 with spin–orbit coupling": 2.63}, "below_the_conduction_band_eV": {"HSE06": -0.4, "screened hybrid": 0.09, "r²SCAN+rVV10": -0.68, "r²SCAN+rVV10 with spin–orbit coupling": -0.67}}], "agreement_of_the_methods": "HSE06, r²SCAN+rVV10 and rev-vdW-DF2 agree on the sign of the formation energy from the elements, and span 1.11 eV, or 40% of the largest. HSE06, screened hybrid, r²SCAN+rVV10 and rev-vdW-DF2 agree on its charge at mid-gap, though a level lies close to there. From the vacuum, the 4 functionals' (+2/+1) levels span 0.29 eV, or 11% of HSE06's gap. From the vacuum, the 4 functionals' (+1/0) levels span 0.17 eV, or 7% of HSE06's gap. From the vacuum, the 3 functionals' (0/-1) levels span 0.10 eV, or 4% of HSE06's gap. From the vacuum, the 3 functionals' (-1/-2) levels span 0.05 eV, or 2% of HSE06's gap.", "states": [{"charge": 2, "method": "HSE06", "net_spin_μB": 0, "structure": "One Sn lies 1.39 Å beyond the sheet's outer plane of atoms, bridging two atoms, with 2 S at 2.56 Å and 1 Sn at 3.06 Å. A site of S is empty, and around it Sn–Sn is 3.68, 3.86 and 3.88 Å, against 3.66 Å in the perfect sheet. A site of S is empty, and around it Sn–Sn is 3.68, 4.17 and 4.21 Å, against 3.66 Å in the perfect sheet. The two sites are 3.59 Å apart. Of the host's atoms, these have drawn apart: S–Sn from 2.56 to 3.10 Å, S–Sn from 2.56 to 3.42 Å and S–Sn from 2.56 to 3.47 Å. The sheet bends by 0.7 Å across the cell.", "Bader_charges_e": ["Sn +1.01"], "one_electron_levels_in_the_gap_eV": {"HSE06": ["0.46: filled, 58% on S, 43% on Sn"], "r²SCAN+rVV10 with spin–orbit coupling": ["0.40 (×2): filled"]}, "charge_correction_eV": 2.59, "nearest_atoms": ["Sn 0.21 -0.44 3.03", "Sn 0.78 1.67 -0.63", "Sn -1.22 -1.23 0.44", "S 2.25 0.56 1.87", "S 1.18 -2.75 2.45", "Sn -3.08 1.97 -0.62", "S 0.72 3.71 1.01", "Sn 2.90 -1.58 1.01", "S 4.25 -0.42 -0.97", "S -0.88 -3.31 -0.90", "S -2.72 -0.35 -1.40", "S 2.58 -3.27 -0.78", "S -2.84 3.79 1.08", "S -4.62 0.88 1.21", "S 2.80 2.83 -1.69", "S -3.08 -2.38 1.70", "S -1.18 2.95 -1.92"], "next_states_found": [{"higher_by_eV": {"HSE06": 0.25}, "net_spin_μB": 0, "structure": "One Sn lies 1.16 Å beyond the sheet's outer plane of atoms, bridging two atoms, with 2 S at 2.55 and 2.61 Å. A site of S is empty, and around it Sn–Sn is 3.75, 3.95 and 3.97 Å, against 3.66 Å in the perfect sheet. A site of S is empty, and around it Sn–Sn is 3.75, 3.91 and 4.20 Å, against 3.66 Å in the perfect sheet. The two sites are 3.59 Å apart. Of the host's atoms, these have drawn apart: S–Sn from 2.56 to 3.36 Å. The sheet bends by 0.6 Å across the cell."}, {"higher_by_eV": {"HSE06": 0.41}, "net_spin_μB": 0, "structure": "One Sn lies 0.99 Å beyond the sheet's outer plane of atoms, in line with a site of Sn along the normal, with 2 S at 2.62 Å and 1 Sn at 2.88 Å. A site of S is empty, and around it Sn–Sn is 3.46 and 3.54 (×2) Å, against 3.66 Å in the perfect sheet. A site of S is empty, and around it Sn–Sn is 3.46 and 3.93 (×2) Å, against 3.66 Å in the perfect sheet. The two sites are 3.59 Å apart. Of the host's atoms, these have drawn apart: S–Sn from 2.56 to 3.24 Å (×2)."}]}, {"charge": 1, "method": "HSE06", "net_spin_μB": 1, "structure": "One Sn lies 0.83 Å beyond the sheet's outer plane of atoms, with 2 S at 2.60 Å and 1 Sn at 2.87 Å. A site of S is empty, and around it Sn–Sn is 3.56 Å, against 3.66 Å in the perfect sheet. A site of S is empty, and around it Sn–Sn is 3.56 and 3.95 (×2) Å, against 3.66 Å in the perfect sheet. The two sites are 3.59 Å apart. Of the host's atoms, these have drawn apart: S–Sn from 2.56 to 3.33 Å and S–Sn from 2.56 to 3.34 Å. The sheet bends by 0.2 Å across the cell.", "largest_moments_μB": ["Sn 0.18", "Sn 0.18", "S 0.11", "S 0.10", "S 0.10", "S 0.09"], "Bader_charges_e": ["Sn +0.85"], "one_electron_levels_in_the_gap_eV": {"HSE06": ["0.03: up, filled, 79% on S, 21% on Sn", "0.49: up, filled, 54% on S, 46% on Sn", "1.10: up, filled, 60% on S, 40% on Sn", "0.32: down, filled, 71% on S, 29% on Sn", "0.52: down, filled, 54% on S, 46% on Sn", "1.82: down, empty, 59% on S, 41% on Sn"], "r²SCAN+rVV10 with spin–orbit coupling": ["0.02: filled", "0.19: filled", "0.41 (×2): filled", "0.98: filled", "1.40: empty"]}, "charge_correction_eV": 0.66, "nearest_atoms": ["Sn -1.64 0.94 2.11", "Sn -0.08 -2.01 -0.28", "Sn 1.71 1.07 -0.27", "S -3.98 -0.04 1.54", "S -1.96 3.47 1.55", "Sn -1.82 1.05 -0.75", "Sn 3.80 -2.19 0.43", "S 1.64 3.08 1.29", "S -1.85 -2.96 1.28", "S 1.74 -3.08 1.46", "S 3.54 0.03 1.48", "S 3.62 -4.07 -1.30", "S 5.34 -1.10 -1.30", "S -0.02 -4.20 -1.55", "S 3.63 2.12 -1.53", "S -2.12 -1.11 -1.87", "S -0.09 2.40 -1.86"], "next_states_found": [{"higher_by_eV": {"HSE06": 0.31}, "net_spin_μB": 1, "structure": "One Sn lies 1.18 Å beyond the sheet's outer plane of atoms, bridging two atoms, with 2 S at 2.56 Å and 1 Sn at 3.01 Å. A site of S is empty, and around it Sn–Sn is 3.61 (×2) and 3.69 Å, against 3.66 Å in the perfect sheet. A site of S is empty, and around it Sn–Sn is 3.69, 4.19 and 4.31 Å, against 3.66 Å in the perfect sheet. The two sites are 3.59 Å apart. Of the host's atoms, these have drawn apart: S–Sn from 2.56 to 3.16 Å, S–Sn from 2.56 to 3.40 Å and S–Sn from 2.56 to 3.55 Å. The sheet bends by 0.6 Å across the cell."}, {"higher_by_eV": {"HSE06": 0.42}, "net_spin_μB": 1, "structure": "One Sn lies 0.46 Å outwards and 1.34 Å sideways from a site of S, with 2 S at 2.69 Å and 2 Sn at 3.01 Å. From it, that site's other neighbours are 1 Sn at 4.21 Å. A site of S is empty, and around it Sn–Sn is 3.88 and 4.38 (×2) Å, against 3.66 Å in the perfect sheet. The two sites are 3.59 Å apart. Of the host's atoms, these have drawn apart: S–Sn from 2.56 to 3.39 Å (×2). The sheet bends by 0.4 Å across the cell."}]}, {"charge": 0, "method": "HSE06", "net_spin_μB": 0, "structure": "One Sn lies 0.71 Å beyond the sheet's outer plane of atoms, with 2 S at 2.59 and 2.61 Å and 1 Sn at 2.86 Å. A site of S is empty, and around it Sn–Sn is 3.55 and 3.63 (×2) Å, against 3.66 Å in the perfect sheet. A site of S is empty, and around it Sn–Sn is 3.63, 3.91 and 4.00 Å, against 3.66 Å in the perfect sheet. The two sites are 3.59 Å apart. Of the host's atoms, these have drawn apart: S–Sn from 2.56 to 3.40 Å (×2). The sheet bends by 0.4 Å across the cell.", "Bader_charges_e": ["Sn +0.81"], "one_electron_levels_in_the_gap_eV": {"HSE06": ["0.21: filled, 76% on S, 24% on Sn", "0.62: filled, 52% on S, 48% on Sn", "1.07: filled, 61% on S, 39% on Sn"], "r²SCAN+rVV10 with spin–orbit coupling": ["0.21 (×2): filled", "0.52 (×2): filled", "0.99 (×2): filled"]}, "nearest_atoms": ["Sn -1.58 0.96 1.93", "Sn 1.71 1.03 -0.64", "Sn -0.13 -2.00 0.11", "S -1.95 3.48 1.43", "S -3.96 -0.03 1.52", "Sn -1.83 1.03 -0.92", "Sn 3.75 -2.19 0.55", "S 1.60 3.02 1.04", "S 3.55 -4.05 -1.18", "S 3.50 0.06 1.44", "S -0.05 -4.16 -1.31", "S 5.31 -1.13 -1.27", "S -2.04 -3.09 1.45", "S 1.80 -3.19 1.72", "S 3.74 2.18 -1.68", "S -2.17 -1.18 -1.86"], "next_states_found": [{"higher_by_eV": {"HSE06": 0.66}, "net_spin_μB": 0, "structure": "One Sn lies 0.96 Å beyond the sheet's outer plane of atoms, bridging two atoms, with 2 S at 2.57 and 2.59 Å and 1 Sn at 2.97 Å. A site of S is empty, and around it Sn–Sn is 3.42, 3.47 and 3.73 Å, against 3.66 Å in the perfect sheet. A site of S is empty, and around it Sn–Sn is 3.73, 4.22 and 4.41 Å, against 3.66 Å in the perfect sheet. The two sites are 3.59 Å apart. Of the host's atoms, these have drawn apart: S–Sn from 2.56 to 3.25 Å, S–Sn from 2.56 to 3.35 Å and S–Sn from 2.56 to 3.59 Å. The sheet bends by 0.6 Å across the cell."}]}, {"charge": -1, "method": "HSE06", "net_spin_μB": 1, "structure": "One Sn lies 0.67 Å beyond the sheet's outer plane of atoms, with 2 S at 2.59 Å and 1 Sn at 2.85 Å. A site of S is empty, and around it Sn–Sn is 3.62 (×2) and 3.70 Å, against 3.66 Å in the perfect sheet. A site of S is empty, and around it Sn–Sn is 3.62 Å, against 3.66 Å in the perfect sheet. The two sites are 3.59 Å apart. Of the host's atoms, these have drawn apart: S–Sn from 2.56 to 3.04 Å, S–Sn from 2.56 to 3.10 Å, S–Sn from 2.56 to 3.43 Å and S–Sn from 2.56 to 3.44 Å. The sheet bends by 0.3 Å across the cell.", "largest_moments_μB": ["Sn 0.30", "S 0.16", "S 0.15", "S 0.12", "S 0.10"], "Bader_charges_e": ["Sn +0.77"], "one_electron_levels_in_the_gap_eV": {"HSE06": ["0.28: up, filled, 76% on S, 24% on Sn", "0.65: up, filled, 51% on S, 49% on Sn", "1.16: up, filled, 61% on S, 39% on Sn", "1.62: up, filled, 62% on S, 38% on Sn", "0.16: down, filled, 92% on S, 8% on Sn", "0.32: down, filled, 75% on S, 25% on Sn", "0.66: down, filled, 51% on S, 49% on Sn", "1.20: down, filled, 61% on S, 39% on Sn"], "r²SCAN+rVV10 with spin–orbit coupling": ["0.13: filled", "0.30 (×2): filled", "0.55 (×2): filled", "1.08: filled", "1.11: filled", "1.51: filled"]}, "charge_correction_eV": 0.54, "nearest_atoms": ["Sn -1.59 0.95 1.95", "Sn 1.78 1.02 -0.21", "Sn -0.06 -2.07 0.20", "S -1.94 3.48 1.50", "S -3.96 -0.05 1.55", "Sn 3.56 -2.08 0.29", "Sn -1.78 1.02 -0.89", "S 1.64 3.18 1.24", "S -0.06 -4.16 -1.32", "S 5.41 -1.00 -1.38", "S 3.53 -4.22 -1.34", "S -2.06 -3.12 1.46", "S 3.67 2.17 -1.54", "S 3.63 0.17 1.59", "S 1.75 -3.29 1.74", "S -2.18 -1.16 -1.87"]}, {"charge": -2, "method": "HSE06", "net_spin_μB": 0, "structure": "One Sn lies 0.61 Å beyond the sheet's outer plane of atoms, with 2 S at 2.60 Å and 1 Sn at 2.82 Å. A site of S is empty, and around it Sn–Sn is 3.63 and 3.74 (×2) Å, against 3.66 Å in the perfect sheet. A site of S is empty, and around it Sn–Sn is 3.41 (×2) and 3.63 Å, against 3.66 Å in the perfect sheet. The two sites are 3.59 Å apart. Of the host's atoms, these have drawn apart: S–Sn from 2.56 to 3.24 Å (×2), S–Sn from 2.56 to 3.46 Å and S–Sn from 2.56 to 3.47 Å. The sheet bends by 0.2 Å across the cell.", "Bader_charges_e": ["Sn +0.73"], "one_electron_levels_in_the_gap_eV": {"HSE06": ["0.26: filled, 93% on S, 7% on Sn", "0.39: filled, 72% on S, 28% on Sn", "0.68: filled, 50% on S, 49% on Sn", "1.27: filled, 60% on S, 40% on Sn", "1.34: filled, 65% on S, 35% on Sn"], "r²SCAN+rVV10 with spin–orbit coupling": ["0.28 (×2): filled", "0.38 (×2): filled", "0.57 (×2): filled", "1.19 (×2): filled", "1.29 (×2): filled"]}, "charge_correction_eV": 2.3, "nearest_atoms": ["Sn -1.58 0.91 1.94", "Sn 3.39 -1.96 -0.05", "Sn 1.81 1.05 0.23", "Sn 0.00 -2.10 0.24", "S -1.93 3.47 1.56", "S -3.97 -0.06 1.56", "Sn -1.75 1.01 -0.88", "S -0.08 -4.16 -1.36", "S 3.56 2.15 -1.36", "S 1.66 3.36 1.44", "S -2.08 -3.13 1.44", "S 5.51 -0.86 -1.48", "S 3.50 -4.35 -1.48", "S 3.75 0.22 1.72", "S 1.69 -3.36 1.73", "S -2.22 -1.12 -1.92", "S -0.14 2.48 -1.92"]}], "lowest_neutral_shapes_of_the_search": [{"method": "r²SCAN+rVV10, roughly, in the small cell", "above_the_lowest_eV": 0.0, "net_spin_μB": 0, "structure": "One Sn lies 0.66 Å beyond the sheet's outer plane of atoms, with 2 S at 2.60 and 2.63 Å and 1 Sn at 2.86 Å. A site of S is empty, and around it Sn–Sn is 3.48, 3.61 and 3.63 Å, against 3.66 Å in the perfect sheet. A site of S is empty, and around it Sn–Sn is 3.61, 3.83 and 3.97 Å, against 3.66 Å in the perfect sheet. The two sites are 3.62 Å apart. Of the host's atoms, these have drawn apart: S–Sn from 2.57 to 3.43 Å and S–Sn from 2.57 to 3.44 Å. The sheet bends by 0.3 Å across the cell."}, {"method": "r²SCAN+rVV10, roughly, in the small cell", "above_the_lowest_eV": 0.51, "net_spin_μB": 0, "structure": "One Sn lies 0.20 Å outwards and 1.14 Å sideways from a site of S, with 2 S at 2.78 and 2.82 Å and 2 Sn at 2.94 Å. From it, that site's other neighbours are 1 Sn at 3.50 Å. A site of S is empty, and around it Sn–Sn is 3.91, 4.37 and 4.41 Å, against 3.66 Å in the perfect sheet. The two sites are 3.62 Å apart. Of the host's atoms, these have drawn apart: S–Sn from 2.57 to 3.39 Å and S–Sn from 2.57 to 3.41 Å. The sheet bends by 0.2 Å across the cell."}, {"method": "r²SCAN+rVV10, roughly, in the small cell", "above_the_lowest_eV": 0.6, "net_spin_μB": 0, "structure": "One Sn lies 0.90 Å beyond the sheet's outer plane of atoms, with 2 S at 2.59 Å and 1 Sn at 2.97 Å. A site of S is empty, and around it Sn–Sn is 3.42, 3.44 and 3.64 Å, against 3.66 Å in the perfect sheet. A site of S is empty, and around it Sn–Sn is 3.64, 4.20 and 4.35 Å, against 3.66 Å in the perfect sheet. The two sites are 3.62 Å apart. Of the host's atoms, these have drawn apart: S–Sn from 2.57 to 3.12 Å, S–Sn from 2.57 to 3.18 Å and S–Sn from 2.57 to 3.53 Å. The sheet bends by 0.3 Å across the cell."}], "run_times": ["r²SCAN+rVV10 single point in our DFT code (36 atoms): 12 s on 4 vCPUs (AMD EPYC).", "r²SCAN+rVV10 rough relaxations of the search, up to eight in turn, in our DFT code, 14 runs (35 atoms): 49 to 677 s each on 4 vCPUs (AMD EPYC 9755).", "relaxations with a learned potential, and not DFT (35 atoms): 3 s on one shared H100.", "r²SCAN+rVV10 single point in our DFT code, 7 runs (107 to 108 atoms): 27 to 139 s each on 16 vCPUs (AMD EPYC, AMD EPYC 9755, Intel Xeon 6975P-C).", "r²SCAN+rVV10 relaxation in our DFT code, 12 runs (107 atoms): 123 to 313 s each on 16 vCPUs (AMD EPYC 9755, Intel Xeon 6975P-C).", "HSE06 single point in our DFT code (108 atoms): 14 s on one H100.", "HSE06 relaxation in our DFT code, 20 runs (107 atoms): 12 to 24 s each on one H100.", "HSE06 search for a lower electronic state in our DFT code, 5 runs (107 atoms): 24 to 29 s each on one H100.", "r²SCAN+rVV10 search for a lower electronic state in our DFT code, 5 runs (107 atoms): 135 to 270 s each on 16 vCPUs (AMD EPYC 9755, Intel Xeon 6975P-C).", "screened hybrid single point in our DFT code (108 atoms): 26 s on one H200.", "screened hybrid single point with a search for a lower electronic state in our DFT code, 5 runs (107 atoms): 35 to 73 s each on one H100.", "rev-vdW-DF2 single point in our DFT code (108 atoms): 23 s on 16 vCPUs (AMD EPYC).", "rev-vdW-DF2 relaxation with a search for a lower electronic state in our DFT code, 5 runs (107 atoms): 112 to 362 s each on 16 vCPUs (AMD EPYC 9755).", "r²SCAN+rVV10 spin–orbit single point in our DFT code (108 atoms): 13 s on one H200.", "r²SCAN+rVV10 spin–orbit single point with a search for a lower electronic state in our DFT code, 5 runs (107 atoms): 12 to 30 s each on one H100."]}